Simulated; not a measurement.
{"formula": "Sr2P4O12·6H2O", "space_group": "P-1", "property": "Seebeck coefficient against doping and temperature", "of": {"carriers": "holes"}, "method": {"name": "Boltzmann equation at a constant relaxation time, on HSE06's bands with spin–orbit coupling, as our own script fitted them to its levels and r²SCAN's", "program": "The DFT code and BoltzTraP2 26.3.1", "known_error": "In our only tests with gaps over 1 eV in r²SCAN, on three oxides and TiCoSb, whose gaps reach 2.2 eV, it fell short of all 14 measured coefficients, typically by a third."}, "notes": ["BoltzTraP2 interpolated the bands from 149 k-points that symmetry leaves distinct, and misses further points near the edges by about 1 meV.", "Each mass is that of one parabolic band with as many holes and the same conductivity or Seebeck coefficient.", "The values without an axis are for grains of all orientations side by side. In so low a symmetry the axes are the conductivity's principal ones, which are found anew at each doping and temperature.", "While one sign of carrier conducts, the coefficient depends on how the relaxation time changes with energy, and not on its length. The second set of values has scattering in proportion to the density of states, which in doped crystals missed measurements by more, nearly always falling short, and sometimes had the wrong sign.", "Doping only moves the Fermi level in the static crystal's bands, which is crude at 10²¹ per cm³. Phonon drag and polarons are left out, and whether the crystal can be so doped or so heated isn't calculated.", "The remaining notes are on the crystal's structure and ground state.", "A real form can lie above another if it is made at high pressure or temperature. DFT can also misrank two forms, as r²SCAN puts rutile above anatase, and hcp Co above bcc.", "The gap in r²SCAN is typically 20 to 30% too narrow, by our tests."], "caution": "Some of these results are doubtful; see the notes after them.", "structure": {"cell": {"a": 6.619, "b": 7.335, "c": 8.575, "alpha": 102.09, "beta": 109.91, "gamma": 95.34}, "sites": [["Sr", "2i", 0.096, 0.254, 0.1912], ["H", "2i", 0.2308, 0.5107, 0.7409], ["H", "2i", 0.2518, 0.4664, 0.913], ["H", "2i", 0.3411, 0.3264, 0.5716], ["H", "2i", 0.2824, 0.1441, 0.8973], ["H", "2i", 0.3432, 0.5317, 0.5556], ["H", "2i", 0.4772, 0.2958, 0.0415], ["P", "2i", 0.2593, 0.8037, 0.2608], ["P", "2i", 0.3435, 0.9077, 0.6263], ["O", "2i", 0.1393, 0.8974, 0.1274], ["O", "2i", 0.195, 0.9169, 0.7227], ["O", "2i", 0.2018, 0.8875, 0.4274], ["O", "2i", 0.2426, 0.5713, 0.8577], ["O", "2i", 0.2442, 0.4127, 0.5332], ["O", "2i", 0.2354, 0.5951, 0.2239], ["O", "2i", 0.3177, 0.2591, 0.9897], ["O", "2i", 0.4813, 0.1193, 0.6759], ["O", "2i", 0.4946, 0.7677, 0.6383]], "relaxed_in": "r²SCAN", "starting_structure": "a measured one from the Crystallography Open Database"}, "values": {"net_doping_per_cm3": [1e+18, 1e+19, 1e+20, 1e+21], "seebeck_coefficient_microvolt_per_K": {"300 K": [708, 509, 312, 125], "600 K": [782, 583, 385, 190], "900 K": [823, 624, 426, 229]}, "seebeck_coefficient_with_scattering_by_density_of_states_microvolt_per_K": {"300 K": [645, 447, 250, 68], "600 K": [738, 539, 341, 149], "900 K": [788, 590, 392, 196]}, "seebeck_coefficient_by_axis_microvolt_per_K": {"best conducting": {"300 K": [714, 516, 319, 134], "600 K": [785, 587, 389, 192], "900 K": [820, 621, 423, 225]}, "second": {"300 K": [695, 497, 299, 105], "600 K": [761, 562, 364, 166], "900 K": [804, 605, 407, 210]}, "third": {"300 K": [713, 515, 319, 141], "600 K": [812, 614, 416, 225], "900 K": [864, 666, 468, 272]}}, "conductivity_over_relaxation_time_1e18_per_ohm_m_s": {"300 K": [0.0027, 0.027, 0.27, 2.0], "600 K": [0.0014, 0.014, 0.13, 1.2], "900 K": [0.0009, 0.009, 0.089, 0.82]}, "conductivity_over_relaxation_time_by_axis_1e18_per_ohm_m_s": {"best conducting": {"300 K": [0.0044, 0.044, 0.42, 3.3], "600 K": [0.0023, 0.023, 0.22, 2.0], "900 K": [0.0015, 0.015, 0.15, 1.4]}, "second": {"300 K": [0.0028, 0.028, 0.27, 1.9], "600 K": [0.0012, 0.012, 0.12, 0.99], "900 K": [0.00073, 0.0073, 0.072, 0.64]}, "third": {"300 K": [0.001, 0.01, 0.098, 0.75], "600 K": [0.00058, 0.0058, 0.057, 0.52], "900 K": [0.00046, 0.0046, 0.045, 0.43]}}, "fermi_level_below_the_valence_band_top_eV": {"300 K": [-0.16, -0.1, -0.04, 0.03], "600 K": [-0.39, -0.27, -0.15, -0.02], "900 K": [-0.63, -0.45, -0.27, -0.08]}, "conductivity_mass_in_electron_masses": {"300 K": [10, 10, 11, 14], "600 K": [21, 21, 21, 24], "900 K": [31, 31, 32, 35]}, "seebeck_mass_in_electron_masses": {"300 K": [5.2, 5.2, 5.2, 4.8], "600 K": [4.7, 4.7, 4.6, 4.4], "900 K": [4.3, 4.3, 4.3, 4.1]}, "highest_power_factor_over_relaxation_time_1e10_W_per_m_K2_s": {"300 K": 3.7, "600 K": 4.2, "900 K": 4.3}, "doping_at_that_power_factor_per_cm3": {"300 K": 4e+20, "600 K": 1e+21, "900 K": 1e+21}, "seebeck_coefficient_at_that_power_factor_microvolt_per_K": {"300 K": 191, "600 K": 193, "900 K": 229}, "gap_of_these_bands_eV": 7.39}, "ground_state": {"method": "r²SCAN", "program": "dft", "energy_above_hull_meV_per_atom": 25, "magnetic_order": "none"}, "notes_on_the_results": {"notes": ["The holes are so heavy that they may hop rather than move in bands, which the calculation assumes.", "The bands are r²SCAN's, corrected by a fit to HSE06's own levels at 37 k-points. Near the edges the fit misses a point that is left out of it by about 2 meV, on average.", "The bands have a gap of 7.39 eV, against a gap of 6.19 eV in r²SCAN with spin–orbit coupling.", "Within 0.3 eV of their top, the valence bands have maxima at the zone-boundary point k = (0.5, −0.5, 0) (one valley), at the zone-boundary point k = (0.5, 0, 0) (one valley, 0.10 eV lower) and at a point near k = (−0.18, 0.37, 0.21) (2 valleys, 0.19 eV lower). Here k is in the reciprocal axes of the conventional cell. Valleys with a barrier of under 15 meV between them count as one.", "The highest power factor is sought among the dopings of 10¹⁷ to 10²¹ per cm³ that give the coefficient the carriers' own sign, and leave the Fermi level within 0.5 eV of the gap. At 900 K it is still rising at one of those limits.", "The remaining notes are on the crystal's structure and ground state.", "The crystal lies 25 meV per atom above another structure of this formula, one built by analogy with a form of CaH₆P₂O₉, in space group P-1 too but with its atoms arranged differently."]}, "run_times": {"this_property": ["r²SCAN+SOC single point with band energies, 5 runs (36 atoms, 36 k-points): from 17 s (bands at 7 k-points) to 2.4 min (bands at 56 k-points) on 16 vCPUs, summing to 5.3 min.", "Gaussian-process model of a hybrid's correction to the bands, 3 runs: 1 to 2 s each on 4 vCPUs (AMD EPYC), summing to 4 s.", "HSE06+SOC single point with band energies, 3 runs (36 atoms, 12 k-points, light settings): from 1.8 min to 2.3 min (both of those: bands at 9 k-points) on 32 vCPUs (Intel Xeon), summing to 6.0 min.", "BoltzTraP2, band interpolation and Boltzmann transport (36 atoms, 17 bands, 149 irreducible k-points): 5 s on 4 vCPUs (AMD EPYC).", "BoltzTraP2, band interpolation and search for valleys (36 atoms, 17 bands, 149 irreducible k-points): 3 s on 4 vCPUs (AMD EPYC).", "Together these used 4.6 vCPU-hours."]}}